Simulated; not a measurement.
{"formula": "VPd2Pt", "space_group": "P4/mmm", "property": "relaxed structure and formation energy", "method": {"name": "r²SCAN", "program": "dft", "known_error": "On magnetic metals in our tests, it missed measured formation enthalpies by 0.08 eV per atom and volumes by 2% on average. Its competing phases and elements may have used any of our builds. Put on one zero, their energies agreed within 0.13 meV per atom in nine of ten, but about one magnetic run in fifty ended in another state."}, "notes": ["A learned potential took the relaxation's first steps, and DFT finished it. No distortion of lower symmetry was looked for, except any that an order of spins or orbitals brings, so the crystal may be unstable against one.", "The values with spin–orbit coupling rest on a further run, with no atom moved and the spins started along c. All the others leave it out.", "The hull is built from a list of measured and predicted phases of these elements, in the same method. Most of those were relaxed by a learned potential and then loosely by DFT, which in a few left the potential's cell as it was.", "In our tests the cohesive energies of 22 transition metals missed by 0.4 eV per atom on average, and a compound carries its elements' errors in proportion.", "The states at the Fermi level are averaged over about 0.1 eV.", "The formation energy is relative to bcc V, fcc Pd (ferromagnetic in r²SCAN, unlike the real metal; the moments lower that metal by about 10 meV per Pd atom) and fcc Pt.", "Our list of phases has no other structure of this formula, so none was compared.", "r²SCAN can give a metal moments that are too large, or that the real one lacks, and can choose the wrong order."], "values": {"formation_energy_eV_per_atom": -0.37, "energy_above_hull_meV_per_atom": 21, "cohesive_energy_eV_per_atom": 5.01, "band_gap_eV": 0.0, "states_at_fermi_level_per_eV_per_atom": 0.95, "unenhanced_sommerfeld_coefficient_mJ_per_K2_per_mol_of_atoms": 2.24, "density_g_per_cm3": 12.99, "volume_Å3_per_atom": 14.66, "magnetic_order": "antiferromagnetic", "kind_of_order_is_decided_in_this_method": true, "net_moment_μB_per_formula_unit": 0.0, "formation_energy_with_spin_orbit_eV_per_atom": -0.366, "band_gap_with_spin_orbit_eV": 0.0, "states_at_fermi_level_with_spin_orbit_per_eV_per_atom": 0.91, "dimensions_of_bonding": 3, "is_polar": false, "nearest_neighbours_Å": {"Pd–Pd": 2.73, "V–Pt": 2.73}, "neighbours": {"V": "4 Pt at 2.73 Å and 8 Pd at 2.75 Å [cuboctahedron]", "Pd": "4 Pd at 2.73 Å, 4 V at 2.75 Å and 4 Pt at 2.75 Å [cuboctahedron]", "Pt": "4 V at 2.73 Å and 8 Pd at 2.75 Å [cuboctahedron]"}, "shortest_distances_of_other_pairs_Å": {"V–V": 3.87, "Pt–Pt": 3.87}, "lowest_mixture_of_other_formulas": [{"formula": "VPdPt", "space_group": "Cmcm", "share_of_atoms": 0.5, "formation_energy_eV_per_atom": -0.498, "structure_is_from": "our own calculations"}, {"formula": "VPd8", "space_group": "I4/mmm", "share_of_atoms": 0.375, "formation_energy_eV_per_atom": -0.173, "structure_is_by_analogy": true}, {"formula": "VPt2", "space_group": "Immm", "share_of_atoms": 0.125, "formation_energy_eV_per_atom": -0.615, "structure_is_from": "the Materials Project"}], "energy_above_that_mixture_meV_per_atom": 21}, "structure": {"cell": {"a": 3.867, "c": 3.921}, "sites": [["V", "1a", 0, 0, 0], ["Pd", "2e", 0, 0.5, 0.5], ["Pt", "1c", 0.5, 0.5, 0]], "relaxed_in": "r²SCAN", "before_relaxation": {"source": "a calculated one from the Alexandria database", "space_group": "P4/mmm", "cell": {"a": 3.891, "c": 3.94}, "sites": [["V", "1a", 0, 0, 0], ["Pd", "2e", 0, 0.5, 0.5], ["Pt", "1c", 0.5, 0.5, 0]]}}, "run_times": {"relaxation_and_ground_state": ["The learned potential PET-OMat, first guess at the structure, which DFT may not use (4 atoms): 9 s on 4 vCPUs (AMD EPYC).", "r²SCAN single point, 12 runs: from 6 s (4 atoms, 150 k-points, spin-polarised) to 27 s (8 atoms, 384 k-points, spin-polarised, light settings) on 4 vCPUs, summing to 2.7 min.", "r²SCAN single point (8 atoms, 12×12×12 k-mesh, spin-polarised): 19 s on 16 vCPUs (AMD EPYC).", "r²SCAN relaxation (4 atoms, 600 k-points, spin-polarised, 4 steps): 15 s on 4 vCPUs (Intel Xeon).", "r²SCAN relaxation, 4 runs (spin-polarised): from 10 s (8 atoms, 7×7×7 k-mesh, 4 steps) to 44 s (8 atoms, 12×12×12 k-mesh, 5 steps) on 16 vCPUs (AMD EPYC), summing to 86 s.", "r²SCAN single point with band energies (8 atoms, 12×12×12 k-mesh, bands at 163 k-points, spin-polarised): 26 s on 16 vCPUs (AMD EPYC).", "r²SCAN single point with density of states (8 atoms, 6×6×6 k-mesh, 12×12×12 k-mesh for the density of states, spin-polarised): 15 s on 16 vCPUs (Intel Xeon).", "r²SCAN+SOC single point with density of states (8 atoms, 6×6×6 k-mesh, 12×12×12 k-mesh for the density of states): 25 s on 16 vCPUs (AMD EPYC).", "Together these used 58 vCPU-minutes."]}}